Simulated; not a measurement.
{"formula": "Rb2ThI2Cl4", "space_group": "I4/mmm", "property": "relaxed structure and formation energy", "method": {"name": "r²SCAN+rVV10", "program": "our DFT code"}, "notes": ["A learned potential took the relaxation's first steps, and DFT finished it. No distortion of lower symmetry was looked for, except any that an order of spins or orbitals brings, so the crystal may be unstable against one.", "The values with spin–orbit coupling rest on a further run, with no atom moved. All the others leave it out. In our tests on ThN and ThTe, the coupling raised the formation energy by 0.01 eV per atom in our DFT code, but by 0.06 and 0.03 in VASP.", "The hull is built from a list of measured and predicted phases of these elements, in the same method. Most of those were relaxed by a learned potential and then loosely by DFT, which in a few left the potential's cell as it was.", "In our tests the cohesive energies of Th to Cm missed by up to 1 eV per atom.", "The formation energy is relative to bcc Rb, fcc Th, solid I₂ and Cl₂ molecules.", "Our list of phases has no other structure of this formula, so none was compared.", "Thorium has no stable isotope, so this crystal is radioactive.", "The gap of a halide in r²SCAN+rVV10 is typically 25 to 35% too narrow, by our tests.", "With spin–orbit coupling a gap in r²SCAN+rVV10 is usually too narrow, so it needn't be nearer the real one than the gap without."], "structure": {"cell": {"a": 7.61, "c": 11.482}, "sites": [["Rb", "4d", 0, 0.5, 0.25], ["Th", "2a", 0, 0, 0], ["I", "4e", 0, 0, 0.2691], ["Cl", "8h", 0.2469, 0.2469, 0]], "relaxed_in": "r²SCAN+rVV10", "before_relaxation": {"source": "a calculated one from the Alexandria database", "space_group": "I4/mmm", "cell": {"a": 7.906, "c": 11.816}, "sites": [["Rb", "4d", 0, 0.5, 0.25], ["Th", "2a", 0, 0, 0], ["I", "4e", 0, 0, 0.2639], ["Cl", "8h", 0.2384, 0.2384, 0]]}}, "values": {"formation_energy_eV_per_atom": -2.158, "energy_above_hull_meV_per_atom": 60, "cohesive_energy_eV_per_atom": 3.95, "band_gap_eV": 4.33, "gap_is_direct": true, "least_direct_gap_eV": 4.33, "density_g_per_cm3": 3.99, "volume_Å3_per_atom": 36.94, "magnetic_order": "none", "formation_energy_with_spin_orbit_eV_per_atom": -2.154, "band_gap_with_spin_orbit_eV": 4.09, "least_direct_gap_with_spin_orbit_eV": 4.09, "dimensions_of_bonding": 3, "is_polar": false, "nearest_neighbours_Å": {"Th–Cl": 2.66, "Th–I": 3.09, "Rb–I": 3.81}, "neighbours": {"Rb": "4 I at 3.81 Å and 8 Cl at 3.93 Å [RbI₄Cl₈ cuboctahedron]", "Th": "4 Cl at 2.66 Å and 2 I at 3.09 Å [ThCl₄I₂ octahedron]", "I": "1 Th at 3.09 Å and 4 Rb at 3.81 Å", "Cl": "1 Th at 2.66 Å and 4 Rb at 3.93 Å"}, "lowest_mixture_of_other_formulas": [{"formula": "Rb2ThCl6", "space_group": "C2/c", "share_of_atoms": 0.667, "formation_energy_eV_per_atom": -2.536, "structure_is_by_analogy": true}, {"formula": "Rb2ThI6", "space_group": "P2_1/c", "share_of_atoms": 0.333, "formation_energy_eV_per_atom": -1.584, "structure_is_from": "Alexandria"}], "energy_above_that_mixture_meV_per_atom": 60}, "notes_on_the_results": {"notes": ["No moments survive from a start with parallel spins.", "The band gap is direct, at Γ."], "on_the_method": {"known_error": "On compounds with a large volume per atom in our tests, it missed measured formation enthalpies by 0.06 eV per atom and volumes by 1.7% on average. Its competing phases and elements may have used any of our builds. Put on one zero, their energies agreed within 0.13 meV per atom in nine of ten, but about one magnetic run in fifty ended in another state."}}, "run_times": {"relaxation_and_ground_state": ["The learned potential PET-MAD, first guess at the structure, which DFT may not use (9 atoms): 12 s on 4 vCPUs (AMD EPYC).", "Our DFT code, r²SCAN+rVV10 single point, 2 runs (9 atoms): 8 s (16 k-points) and 18 s (3×3×3 k-mesh, spin-polarised) on 4 vCPUs (Intel Xeon).", "Our DFT code, r²SCAN+rVV10 relaxation (9 atoms, 3×3×3 k-mesh, 6 steps): 18 s on 4 vCPUs (Intel Xeon).", "Our DFT code, r²SCAN+rVV10 relaxation (9 atoms, 5×5×5 k-mesh, 2 steps): 6 s on 16 vCPUs (AMD EPYC).", "Our DFT code, r²SCAN+rVV10 single point with band energies, 2 runs (9 atoms, 3×3×3 k-mesh): 8 s (bands at 3 k-points) and 25 s (bands at 42 k-points) on 4 vCPUs (Intel Xeon).", "Our DFT code, r²SCAN+rVV10+SOC single point with band energies, 2 runs (9 atoms, 16 k-points): 10 s (bands at 8 k-points) and 20 s (with a search for the band edges over many further k-points) on 16 vCPUs (Intel Xeon).", "Together these used 16 vCPU-minutes."]}}